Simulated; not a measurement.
{"formula": "ScGa2", "space_group": "Imma", "property": "Bader charges", "method": {"name": "r²SCAN, with Bader's analysis of the density", "program": "our DFT code", "known_error": "In our tests on over 100 crystals, our DFT code's and VASP's mean charges of an element differed by 0.01 e in the median, and by about 0.3 e at most, in perchlorates, where our DFT code's match a calculation with all the electrons."}, "notes": ["A Bader charge is not an oxidation state: in a salt it's usually smaller, and in an alloy it also counts how the atoms share the space.", "Our own script averages the atoms' charges, and gives any maximum of the density on a bond between two like atoms of a non-metal or metalloid to those atoms.", "Electrons between the atoms, as in an electride, count as an atom's unless the density has a maximum there."], "caution": "The crystal's structure or ground state is in some doubt; see the notes after the results.", "values": {"mean_charges_e": {"Sc": 1.45, "Ga": -0.72}, "mean_basin_volumes_Å3": {"Sc": 12.3, "Ga": 20.4}}, "structure": {"cell": {"a": 4.072, "b": 6.608, "c": 7.895}, "sites": [["Sc", "4e", 0, 0.25, 0.0624], ["Ga", "8h", 0, 0.0473, 0.6581]], "relaxed_in": "r²SCAN", "starting_structure": "a measured one from the Crystallography Open Database"}, "ground_state": {"method": "r²SCAN", "program": "our DFT code", "energy_above_hull_meV_per_atom": 0, "magnetic_order": "none"}, "notes_on_the_results": {"notes": ["The remaining notes are on the crystal's structure and ground state.", "Learned potentials relaxed some other structures of this formula and put them higher, and DFT didn't calculate them, so one may still be lower."]}, "run_times": {"this_property": ["Our DFT code, r²SCAN single point with Bader charges (6 atoms, 864 k-points): 23 s on 4 vCPUs (Intel Xeon)."]}}